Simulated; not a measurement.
{"formula": "CrMo2Te6", "space_group": "C2/m", "property": "band gap", "method": {"name": "HSE06, without phonons or spin–orbit coupling", "program": "dft", "known_error": "In our tests HSE06 left no gap in two magnets that are measured to have one of about 1 eV or more."}, "notes": ["The calculation keeps the crystal's symmetry, so it could miss a gap that needs orbitals or charges to order, or atoms to pair.", "The remaining notes are on the crystal's structure and ground state.", "r²SCAN+rVV10 can give a metal moments that are too large, or that the real one lacks, and can choose the wrong order."], "values": {"band_gap_eV": 0.0}, "structure": {"cell": {"a": 14.702, "b": 3.544, "c": 9.223, "beta": 106.63}, "sites": [["Cr", "2a", 0, 0, 0], ["Mo", "4i", 0.3024, 0, 0.6213], ["Te", "4i", 0.0439, 0, 0.3048], ["Te", "4i", 0.3277, 0, 0.3434], ["Te", "4i", 0.3553, 0, 0.9452]], "relaxed_in": "r²SCAN+rVV10", "starting_structure": "a calculated one from the Alexandria database"}, "ground_state": {"method": "r²SCAN+rVV10", "program": "dft", "energy_above_hull_meV_per_atom": 37, "band_gap_eV": 0.0, "band_gap_with_spin_orbit_eV": 0.0, "magnetic_order": "antiferromagnetic"}, "run_times": {"this_property": ["HSE06 single point with band energies, 2 runs (18 atoms, 40 k-points, bands at 9 k-points, spin-polarised): 84 s to 1.8 min each on 32 vCPUs (AMD EPYC).", "PBEsol+U single point, 7 runs (18 atoms, 8 k-points, spin-polarised): 14 to 23 s each on 4 vCPUs (AMD EPYC), summing to 2.1 min.", "PBEsol+U search for the lowest filling of the orbitals (18 atoms, 8 k-points, spin-polarised, light settings): 6.6 min on 4 vCPUs (AMD EPYC).", "Together these used 2.3 vCPU-hours."]}}